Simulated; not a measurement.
{"formula": "K4Au2IBr", "space_group": "P2/m", "property": "electric field gradients and quadrupole couplings", "method": {"name": "r²SCAN+rVV10", "program": "dft", "known_error": "These runs use's own PAW data, which differ from the ground state's."}, "notes": ["The gradients are for atoms at rest. Vzz is the tensor's principal value of largest size. A coupling is the size of eQVzz/h, for the isotope's tabulated quadrupole moment Q (Stone, IAEA, INDC(NDS)-0833, 2021). A site's number counts its element's sites in the structure's order.", "Spin–orbit coupling is left out, which can move the gradients at and beside Au and I. In our tests it moved some heavy elements' by next to nothing, and Bi's in Bi₂Se₃ by over half.", "The remaining notes are on the crystal's structure and ground state.", "In our tests on compounds of Rh, Ir, Pd, Pt or Au with oxygen or a halogen, the gap in r²SCAN+rVV10 was typically 30 to 50% narrower than HSE06's, which may itself be too wide."], "caution": "Some of these results are doubtful; see the notes after them.", "values": {"sites": {"K1": {"Vzz_1e21_V_per_m2": 0.155, "asymmetry": 0.51, "isotope": "39K", "quadrupole_coupling_size_MHz": 0.226, "highest_NQR_line_MHz": 0.118}, "K2": {"Vzz_1e21_V_per_m2": -0.164, "asymmetry": 0.35, "isotope": "39K", "quadrupole_coupling_size_MHz": 0.239, "highest_NQR_line_MHz": 0.122}, "Au1": {"Vzz_1e21_V_per_m2": 1.31, "asymmetry": 0.22, "Vzz_axis": "at 53° to its shortest bond (to K)", "isotope": "197Au", "quadrupole_coupling_size_MHz": 17.4, "highest_NQR_line_MHz": 8.76}, "Au2": {"Vzz_1e21_V_per_m2": -1.24, "asymmetry": 0.08, "Vzz_axis": "at 55° to its shortest bond (to K)", "isotope": "197Au", "quadrupole_coupling_size_MHz": 16.5, "highest_NQR_line_MHz": 8.23}, "I": {"Vzz_1e21_V_per_m2": 2.14, "asymmetry": 0.98, "isotope": "127I", "quadrupole_coupling_size_MHz": 35.5, "highest_NQR_line_MHz": 9.43}, "Br": {"Vzz_1e21_V_per_m2": 1.47, "asymmetry": 0.96, "isotope": "79Br", "quadrupole_coupling_size_MHz": 10.9, "highest_NQR_line_MHz": 6.26}}}, "structure": {"cell": {"a": 8.166, "b": 4.712, "c": 8.226, "beta": 109.3}, "sites": [["K", "2m", 0.2618, 0, 0.7578], ["K", "2n", 0.2585, 0.5, 0.2488], ["Au", "1a", 0, 0, 0], ["Au", "1e", 0.5, 0.5, 0], ["I", "1f", 0, 0.5, 0.5], ["Br", "1g", 0.5, 0, 0.5]], "relaxed_in": "r²SCAN+rVV10", "starting_structure": "a calculated one from the Alexandria database"}, "ground_state": {"method": "r²SCAN+rVV10", "program": "dft", "energy_above_hull_meV_per_atom": 78, "magnetic_order": "none"}, "notes_on_the_results": {"notes": ["By Löwdin's projections in the DFT code, Au1's d orbitals hold 9.96 electrons, and dxy + dx²−y² − (dxz + dyz)/2 − dz² is 0.00, with z along the axis of Vzz; Au2's d orbitals hold 9.96 electrons, and dxy + dx²−y² − (dxz + dyz)/2 − dz² is 0.00, with z along the axis of Vzz. These counts move charge from anions to cations, so they compare only between sites with like neighbours, and to about 0.03 electron. A positive imbalance makes Vzz more positive, but uneven p orbitals, which aren't counted, often outweigh it.", "The gradient at Au1 and Au2 is less sure than the known error says. Those of linear gold(I) were 11 to 38% too small, and those of square-planar gold(III) up to 1.9 mm/s off, most of all where the measured one is near zero.", "Where the asymmetry is near 1, Vzz's sign and axis say little."]}, "run_times": {"this_property": ["r²SCAN+rVV10 single point with electric field gradients (8 atoms, 120 k-points): 26 s on 4 vCPUs (Intel Xeon).", "r²SCAN+rVV10 single point (8 atoms, 120 k-points): 45 s on 4 vCPUs (Intel Xeon).", "Together these used 4.7 vCPU-minutes."]}}